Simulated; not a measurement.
{"formula": "C5H6O2", "space_group": "P2_12_12_1", "property": "spin–orbit splittings at the band edges", "method": {"name": "r²SCAN with spin–orbit coupling", "program": "dft", "known_error": "In our tests on 11 semiconductors with no atom heavier than tellurium, r²SCAN's split-off energies were typically 5% under the measured ones (in Carrier and Wei, arXiv:cond-mat/0403409), while its gaps are usually too narrow, and its spin splittings have had only one test against measurement (Sakano et al., arXiv:1205.3005)."}, "notes": ["The bands, and so the gap, were made self-consistent with spin–orbit coupling, with no atom moved.", "Coordinates of k are in the reciprocal axes of the conventional cell.", "The remaining notes are on the crystal's structure and ground state.", "In a crystal of molecules, the gap in r²SCAN+rVV10 was typically 35 to 45% narrower than by G₀W₀ in our tests."], "structure": {"cell": {"a": 5.055, "b": 8.725, "c": 9.826}, "sites": [["C", "4a", 0.0047, 0.0688, 0.4936], ["C", "4a", 0.0082, 0.8903, 0.3208], ["C", "4a", 0.1291, 0.0184, 0.3668], ["C", "4a", 0.2166, 0.3434, 0.0901], ["C", "4a", 0.2153, 0.4596, 0.9731], ["H", "4a", 0.0646, 0.8292, 0.2293], ["H", "4a", 0.1134, 0.8179, 0.8647], ["H", "4a", 0.0994, 0.4769, 0.4632], ["H", "4a", 0.0976, 0.6537, 0.6473], ["H", "4a", 0.1749, 0.4076, 0.8739], ["H", "4a", 0.1938, 0.2253, 0.0546], ["O", "4a", 0.0773, 0.1817, 0.5587], ["O", "4a", 0.1689, 0.9069, 0.8091]], "relaxed_in": "r²SCAN+rVV10", "starting_structure": "a measured one from the Crystallography Open Database"}, "values": {"r²SCAN_gap_without_the_coupling_eV": 2.91, "r²SCAN_gap_with_the_coupling_eV": 2.91, "valence_top_at": "near k = (0.25, 0, 0)", "conduction_bottom_at": "Γ", "valence_spin_splitting_meV": 0, "conduction_spin_splitting_meV": 0, "conduction_spin_splitting_coefficient_α_eV_Å": "under 0.05"}, "ground_state": {"method": "r²SCAN+rVV10", "program": "dft", "energy_above_hull_meV_per_atom": 209, "magnetic_order": "none"}, "notes_on_the_results": {"notes": ["Without the coupling, neither edge is a threefold level that lies clear of the other bands, so no split-off energy is given.", "Spins at the valence edge: the band's two branches lie within 1 meV of each other. The edge is a valley away from the k-points at which time reversal makes them meet, so it has no linear coefficient.", "Spins at the conduction edge: the band's two branches lie within 1 meV of each other. Near Γ they have no splitting that is linear in k, or one with a coefficient under 0.05 eV Å.", "The remaining notes are on the crystal's structure and ground state.", "Its volume ends 9% smaller than in the measured structure from which it began. The calculation leaves out thermal and zero-point expansion."]}, "run_times": {"this_property": ["r²SCAN single point (52 atoms, 24 k-points): 28 s on 4 vCPUs (Intel Xeon).", "r²SCAN single point (52 atoms, 90 k-points): 31 s on 16 vCPUs (Intel Xeon).", "r²SCAN single point with band energies, 2 runs (52 atoms, 24 k-points): 12 s (bands at 11 k-points) and 13 s (bands at 36 k-points) on 16 vCPUs (Intel Xeon).", "r²SCAN+SOC single point with band energies (52 atoms, 24 k-points, with a search for the band edges over many further k-points): 2.5 min on 16 vCPUs (Intel Xeon).", "Together these used 57 vCPU-minutes."]}}